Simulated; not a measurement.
{"formula": "Ac2CoFeO6", "space_group": "P4/mmm", "property": "effective masses", "method": {"name": "r²SCAN+U without spin–orbit coupling or phonons, as the bare bands' conductivity masses, averaged over each edge's carriers at 300 K", "program": "The DFT code and BoltzTraP2 26.3.1", "known_error": "We have no test on magnets, whose masses depend strongly on the functional and the U."}, "notes": ["A carrier's mass is the harmonic mean over directions.", "The distance to the next band is the least at one k-point, among the states within 0.1 eV of the edge.", "The masses are averaged over magnetic domains.", "Spin–orbit coupling on its heavy atoms can change the masses markedly.", "The moments are held in their order, which a real crystal may have lost at 300 K. Another order, even of nearly the same energy, can halve or double a heavy mass.", "These masses can depend strongly on the U, and with the same U two codes differed by a quarter in one of our tests. Real carriers in such a crystal may hop as small polarons, which are left out.", "The remaining notes are on the crystal's structure and ground state.", "In our tests on oxides, the gap in r²SCAN with a U missed measured ones by 0.5 eV on average, and was about as often too wide as too narrow.", "r²SCAN+U can choose the wrong magnetic order, or give one to a crystal that really has none."], "values": {"electron_mass_mₑ": 1.3, "electron_masses_by_direction_mₑ": {"in the ab plane": 24, "along c": 0.47}, "electron_density_of_states_mass_mₑ": 6.4, "effective_density_of_conduction_states_at_300_K_per_cm3": 4.1e+20, "distance_to_the_next_conduction_band_of_its_spin_eV": 0.04, "hole_mass_mₑ": 0.91, "hole_masses_by_direction_mₑ": {"in the ab plane": 0.8, "along c": 1.3}, "hole_density_of_states_mass_mₑ": 2.7, "effective_density_of_valence_states_at_300_K_per_cm3": 1.1e+20, "distance_to_the_next_valence_band_of_its_spin_eV": 0.0}, "structure": {"cell": {"a": 5.541, "c": 3.939}, "sites": [["Co", "1a", 0, 0, 0], ["Fe", "1c", 0.5, 0.5, 0], ["Ac", "2e", 0, 0.5, 0.5], ["O", "1b", 0, 0, 0.5], ["O", "1d", 0.5, 0.5, 0.5], ["O", "4j", 0.2457, 0.2457, 0]], "relaxed_in": "r²SCAN+U (U = 2.3 eV on Co and 2.5 eV on Fe)", "starting_structure": "a calculated one from the Alexandria database"}, "ground_state": {"method": "r²SCAN+U", "program": "dft", "energy_above_hull_meV_per_atom": 8, "magnetic_order": "antiferromagnetic"}, "notes_on_the_results": {"notes": ["The magnetic cell is twice as large as the crystal's primitive cell. That folds the bands, so the next band can be the same one, brought from another wavevector.", "The remaining notes are on the crystal's structure and ground state.", "The crystal lies 8 meV per atom above another structure of this formula, one from our own calculations in space group C2/m."]}, "run_times": {"this_property": ["r²SCAN+U single point with band energies, 7 runs (20 atoms, 150 k-points, spin-polarised): from 46 s (bands at 263 k-points) to 3.1 min (bands at 320 k-points) on 16 vCPUs, summing to 8.8 min.", "BoltzTraP2, band interpolation and Boltzmann transport (20 atoms, 10 bands, 752 irreducible k-points): 50 s on 4 vCPUs (AMD EPYC).", "Together these used 2.4 vCPU-hours."]}}